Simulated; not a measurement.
{"material": "amorphous La₅₄Si₂₈Ta₁₈ oxide", "family": "amorphous high-κ oxides", "design": {"base": "La", "second": "Si", "second_percent": 28, "third": "Ta", "third_percent": 18, "fourth": null, "fourth_percent": 0, "nitrogen": 0}, "nominal_atomic_percent": {"La": 19.15, "O": 64.54, "Si": 9.93, "Ta": 6.38}, "method": "One cell of this glass, which learned potentials quenched from the melt and DFT then relaxed. One cell's values scatter about the glass's. Springs kept the hot anions from pairing. So fast a quench leaves more disorder than a real glass has, and the composition may really crystallise or unmix. VASP then calculated the cells in r²SCAN+rVV10 at one k-point, without spin. A cell counts as relaxed if no force is over 0.15 eV/Å. A learned potential proposes how the ions follow a strain or a field, and directions in which it slides are pinned. That can leave one cell's modulus a fifth too high. The moduli are Voigt's averages, an upper bound. Neighbours are counted within 1.32 times the cation's usual distance to its three nearest anions, and their means are over the cations. The mean bond length averages each kind of bond's median. The formation energy is from the elements' crystals and molecules, whose runs had their own cutoff and k-meshes, with no correction. The electrons' responses are plain r²SCAN's. The spectrum is of independent electrons on a finer mesh, with the empty bands raised by HSE06's shift. Tauc's line is fitted where α is 30,000 to 200,000 per cm, and no gap is given where it ends well below the cells' lowest transitions. The index is at 633 nm, from ε∞ in a finite field, with that spectrum's dispersion.", "check_against_measurements": {"summary": "Against measurements on dense films and bulk glasses of oxides and oxynitrides, this method's mean error, and its root-mean-square error in a change, were: density 1% low and 5% (45 cases); Young's modulus 18% low and 21% (29 cases); index 1% high and 3% (34 cases); dielectric constant κ 3% low and 37% (76 cases); Tauc gap 13% low and 23% (31 cases, and 1 with no value). Over amorphous materials of all sorts, they were 1% high and 2% for 50 bond lengths, and 1% high and 13% for 53 coordination numbers. No formation energy or thermal conductivity was compared.", "properties": {"density": {"bar": "met", "least_change_taken_as_resolved": "12%"}, "Young's modulus": {"bar": "missed, with an error in a change of 21% (23% among films), against a bar of 11% and 64% for predicting no change", "least_change_taken_as_resolved": "26%"}, "refractive index": {"bar": "missed, with an error in a change of 4.1% among films, against a bar of 3.5% and 19% for predicting no change", "least_change_taken_as_resolved": "7%"}, "dielectric constant κ": {"bar": "missed, with an error in a change of 37% (45% among films), against a bar of 15% and 90% for predicting no change", "least_change_taken_as_resolved": "57%"}, "Tauc gap": {"bar": "missed, with an error in a change of 23%, against a bar of 9% and 39% for predicting no change", "least_change_taken_as_resolved": "26%"}, "mean bond length": {"bar": "missed, with an error in a change of 2.7% among films, against a bar of 2% and 22% for predicting no change", "least_change_taken_as_resolved": "4%"}, "mean coordination number": {"bar": "missed, with an error in a change of 13% (15% among films), against a bar of 10% and 69% for predicting no change", "least_change_taken_as_resolved": "17%"}}}, "known_limit": "In the comparison with measurements, five of nine films with much La or Zr had a calculated κ of 1.6 to 1.8 times the measured one, though two of LaLuO₃ had a third too little. So a rise in κ that comes from adding either may not be real.", "atoms_in_the_cell": {"La": 19, "O": 66, "Si": 10, "Ta": 7}, "density_g_per_cm3": 5.99, "youngs_modulus_gpa": 75.591, "mean_coordination": 6.194, "mean_bond_length_angstrom": 2.27, "formation_energy_ev_per_atom": -3.47, "static_dielectric_constant": 19.29, "refractive_index": 1.957, "tauc_gap_ev": 5.36, "bulk_modulus_gpa": 74.691, "shear_modulus_gpa": 28.389, "electronic_dielectric_constant": 3.727, "hse06_gap_between_levels_at_gamma_ev": 5.003, "failures": [], "structure_from_the_learned_potential": {"cubic_cell_side_angstrom": 11.39, "positions_angstrom": {"La": [[9.666, 5.904, 8.987], [8.443, 7.183, 1.127], [1.817, 3.093, 2.711], [1.184, 0.864, 7.928], [8.636, 0.59, 7.437], [9.76, 6.259, 5.004], [5.771, 6.286, 4.714], [5.287, 6.323, 10.282], [5.397, 1.005, 9.078], [7.917, 9.617, 4.239], [3.341, 9.178, 5.919], [10.442, 9.321, 10.336], [7.039, 2.368, 4.55], [7.873, 0.69, 1.002], [1.329, 6.231, 11.32], [0.009, 9.51, 3.024], [7.135, 8.2, 7.453], [4.2, 0.412, 1.474], [2.451, 4.536, 7.209]], "O": [[9.913, 0.058, 3.735], [11.069, 2.163, 1.422], [4.166, 9.224, 1.912], [6.429, 10.424, 2.331], [6.862, 5.368, 0.612], [2.121, 6.859, 6.835], [9.874, 2.286, 5.42], [5.926, 1.932, 2.115], [9.007, 5.455, 2.739], [10.215, 4.676, 6.775], [6.27, 8.383, 0.519], [10.937, 0.135, 6.264], [2.667, 0.311, 6.083], [3.073, 5.275, 9.711], [8.466, 2.676, 2.54], [2.19, 10.308, 4.003], [3.308, 1.397, 3.649], [6.946, 2.795, 11.336], [0.163, 4.493, 9.49], [8.14, 8.006, 9.794], [7.972, 1.37, 9.635], [3.204, 9.84, 11.047], [9.396, 3.227, 10.911], [0.654, 8.939, 7.081], [9.658, 9.828, 7.956], [2.094, 5.525, 2.171], [10.046, 9.019, 5.296], [1.567, 8.481, 1.32], [7.529, 0.291, 5.346], [4.385, 4.162, 0.663], [0.541, 7.237, 9.133], [0.31, 1.367, 10.539], [10.258, 2.254, 8.044], [5.541, 8.414, 9.376], [7.857, 4.054, 8.985], [6.962, 10.47, 8.583], [5.111, 3.633, 9.211], [2.542, 2.67, 8.812], [0.854, 2.924, 6.57], [3.444, 11.091, 8.677], [6.341, 7.899, 3.019], [1.8, 3.537, 0.093], [11.101, 3.958, 3.61], [6.506, 2.239, 7.209], [9.317, 8.634, 2.636], [10.363, 7.136, 11.191], [4.707, 4.564, 6.532], [5.967, 11.094, 11.079], [0.816, 1.24, 4.239], [7.765, 7.304, 5.28], [2.769, 8.589, 8.597], [2.253, 4.676, 4.741], [1.09, 10.328, 9.549], [10.998, 4.648, 0.835], [3.53, 7.331, 4.255], [7.304, 4.431, 5.852], [0.443, 7.188, 4.065], [1.861, 0.819, 1.363], [5.429, 8.646, 5.934], [4.054, 1.705, 10.922], [5.981, 4.397, 3.226], [8.439, 10.116, 11.283], [9.833, 7.392, 7.235], [6.488, 6.046, 8.072], [3.532, 7.268, 0.174], [10.948, 10.841, 0.894]], "Si": [[2.659, 9.972, 9.511], [2.289, 0.463, 4.52], [10.688, 0.896, 4.867], [10.645, 3.121, 6.721], [8.019, 2.908, 10.103], [1.464, 7.795, 7.965], [5.799, 8.963, 1.966], [3.075, 8.658, 0.803], [10.408, 8.906, 6.854], [0.392, 0.801, 0.737]], "Ta": [[6.314, 4.175, 7.454], [3.457, 3.417, 10.278], [11.347, 3.261, 10.828], [6.84, 9.533, 10.272], [6.035, 3.839, 1.432], [9.894, 3.891, 2.264], [2.056, 6.276, 3.849]]}}, "structure_relaxed_by_dft": {"cubic_cell_side_angstrom": 11.327, "positions_angstrom": {"La": [[9.568, 5.885, 8.968], [8.369, 7.183, 1.12], [1.763, 3.154, 2.692], [1.153, 0.836, 7.869], [8.61, 0.589, 7.411], [9.702, 6.225, 4.973], [5.726, 6.166, 4.688], [5.266, 6.253, 10.237], [5.417, 0.994, 9.064], [7.746, 9.518, 4.269], [3.418, 9.272, 5.898], [10.47, 9.241, 10.315], [6.975, 2.315, 4.534], [7.908, 0.597, 1.057], [1.314, 6.198, 11.249], [11.281, 9.493, 3.039], [7.119, 8.135, 7.42], [4.166, 0.397, 1.486], [2.437, 4.467, 7.173]], "O": [[9.77, 0.147, 3.642], [10.963, 2.161, 1.396], [4.072, 9.147, 1.917], [6.346, 10.313, 2.34], [6.893, 5.273, 0.569], [2.028, 6.747, 6.758], [9.751, 2.295, 5.422], [5.905, 1.86, 2.135], [8.952, 5.487, 2.722], [10.145, 4.68, 6.765], [6.164, 8.298, 0.497], [10.857, 0.146, 6.177], [2.64, 0.391, 6.024], [3.074, 5.228, 9.642], [8.33, 2.736, 2.441], [2.185, 10.297, 3.962], [3.259, 1.477, 3.604], [6.887, 2.677, 11.238], [0.188, 4.523, 9.433], [8.091, 7.886, 9.741], [8.14, 1.289, 9.691], [3.285, 9.785, 10.927], [9.337, 3.389, 10.925], [0.69, 8.923, 6.974], [9.715, 9.839, 8.0], [2.1, 5.599, 2.224], [9.904, 9.061, 5.301], [1.474, 8.52, 1.171], [7.472, 0.262, 5.342], [4.407, 4.104, 0.645], [0.538, 7.279, 9.088], [0.281, 1.351, 10.466], [10.232, 2.267, 8.049], [5.521, 8.34, 9.286], [7.831, 3.941, 8.919], [6.971, 10.4, 8.549], [5.089, 3.578, 9.13], [2.504, 2.615, 8.772], [0.831, 2.902, 6.497], [3.527, 10.986, 8.518], [6.264, 7.769, 2.978], [1.802, 3.512, 0.094], [10.959, 3.937, 3.631], [6.516, 2.171, 7.193], [9.237, 8.592, 2.664], [10.304, 7.06, 11.146], [4.692, 4.543, 6.506], [5.976, 11.015, 11.035], [0.761, 1.264, 4.167], [7.693, 7.211, 5.266], [2.807, 8.511, 8.473], [2.236, 4.627, 4.72], [1.162, 10.276, 9.47], [11.036, 4.617, 0.879], [3.545, 7.325, 4.331], [7.269, 4.363, 5.798], [0.424, 7.215, 4.087], [1.823, 0.791, 1.362], [5.528, 8.821, 5.844], [4.021, 1.655, 10.862], [5.927, 4.35, 3.209], [8.395, 9.914, 11.296], [9.778, 7.402, 7.212], [6.528, 5.972, 8.046], [3.491, 7.217, 0.157], [10.799, 10.809, 0.897]], "Si": [[2.73, 9.9, 9.39], [2.246, 0.524, 4.46], [10.566, 0.936, 4.798], [10.571, 3.126, 6.699], [8.038, 2.85, 10.088], [1.458, 7.754, 7.873], [5.7, 8.857, 1.958], [3.023, 8.625, 0.746], [10.368, 8.913, 6.83], [0.357, 0.804, 0.735]], "Ta": [[6.302, 4.111, 7.435], [3.434, 3.375, 10.235], [11.288, 3.25, 10.741], [6.809, 9.451, 10.225], [6.065, 3.756, 1.423], [9.81, 3.912, 2.219], [2.048, 6.292, 3.933]]}}, "run_times": ["melt and quench on the learned potential PET-MAD-S 1.6 (with VASP's single points, to correct its pressure), 6 runs (96 to 102 atoms): 4,219 to 5,852 s each on 4 vCPUs (Intel Xeon).", "r²SCAN+rVV10 relaxation in VASP, 6 runs (96 to 102 atoms): 392 to 2,679 s each on 16 vCPUs (AMD EPYC, Intel Xeon).", "r²SCAN response to a field in VASP, 4 runs (101 to 102 atoms): 1,836 to 4,658 s each on 16 vCPUs (AMD EPYC, Intel Xeon).", "r²SCAN+rVV10 force constants in VASP, 4 runs (101 to 102 atoms): 759 to 1,342 s each on 16 vCPUs (AMD EPYC).", "r²SCAN+rVV10 elastic constants in VASP, 6 runs (96 to 102 atoms): 1,430 to 4,314 s each on 16 vCPUs (AMD EPYC, Intel Xeon).", "HSE06 levels in VASP, 4 runs (101 to 102 atoms): 281 to 491 s each on 16 vCPUs (AMD EPYC, Intel Xeon).", "r²SCAN optical spectrum in VASP, 4 runs (101 to 102 atoms): 1,002 to 1,292 s each on 16 vCPUs (AMD EPYC, Intel Xeon)."]}